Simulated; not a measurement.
{"formula": "K4MgBr6", "space_group": "R-3c", "property": "band gap", "method": {"name": "HSE06, without phonons or spin–orbit coupling, but for the values that name the coupling", "program": "dft"}, "notes": ["HSE06's band edges were sought on its k-mesh, at points where the ground state's bands lie at or near their edges, and where its own levels pointed to a narrower gap. So a place that symmetry doesn't fix is usually taken from those bands, and is only rough.", "The change that spin–orbit coupling makes to the gap is from HSE06 made self-consistent with it.", "Coordinates of k are in the reciprocal axes of the conventional cell."], "structure": {"cell": {"a": 12.495, "c": 15.454}, "sites": [["K", "6a", 0, 0, 0.25], ["K", "18e", 0.3777, 0, 0.25], ["Mg", "6b", 0, 0, 0], ["Br", "36f", 0.032, 0.1904, 0.3992]], "relaxed_in": "r²SCAN+rVV10", "starting_structure": "a calculated one from the Alexandria database"}, "values": {"band_gap_eV": 5.39, "gap_type": "indirect", "valence_top_at": "near k = (0.28, 0.28, 0)", "conduction_bottom_at": "Γ", "least_direct_gap_eV": 5.44, "least_direct_gap_at": "Γ", "band_gap_with_spin_orbit_eV": 5.26, "gap_type_with_spin_orbit": "direct", "valence_top_with_spin_orbit_at": "Γ", "least_direct_gap_with_spin_orbit_eV": 5.26}, "ground_state": {"method": "r²SCAN+rVV10", "program": "dft", "energy_above_hull_meV_per_atom": 0, "band_gap_eV": 4.8, "magnetic_order": "none"}, "notes_on_the_results": {"notes": ["At their nearest, the two edges' k-points lie 0.28 Å⁻¹ apart."], "on_the_method": {"known_error": "In our tests on ten ionic halides to which it gave 4 to 6 eV, HSE06 was 1.1 to 2.6 eV narrower than the measured band gap."}}, "run_times": {"this_property": ["HSE06 single point with band energies (22 atoms, 3×3×3 k-mesh, bands at 4 k-points): 35 s on 32 vCPUs (AMD EPYC).", "HSE06 single point with band energies (22 atoms, 2×2×2 k-mesh, bands at 1 k-point): 35 s on 16 vCPUs (Intel Xeon).", "r²SCAN+SOC single point with band energies (22 atoms, 3×3×3 k-mesh, with a search for the band edges over many further k-points): 13 s on 16 vCPUs (AMD EPYC).", "HSE06+SOC single point with band energies (22 atoms, 2×2×2 k-mesh, bands at 1 k-point): 2.7 min on 32 vCPUs (Intel Xeon).", "r²SCAN single point, 2 runs (22 atoms): 11 s (3×3×3 k-mesh) and 31 s (54 k-points) on 4 vCPUs (Intel Xeon).", "r²SCAN single point with band energies, 2 runs (22 atoms, 3×3×3 k-mesh): 6 s (bands at 14 k-points) and 17 s (bands at 28 k-points) on 16 vCPUs.", "Together these used 2.1 vCPU-hours."]}}